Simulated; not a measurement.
{"material": "NiAl(110) on ReB₂(10−10) (rhenium diboride structure)", "family": "metal films on borides", "design": {"metal": "NiAl(110)", "substrate": "ReB2(10-10)"}, "interface": "NiAl(110) on ReB₂(10−10) (rhenium diboride structure)", "metal_structure": "caesium chloride", "model": "A clean film on a clean face, at 0 K. It is strained to a common cell with at least six of its atoms to a layer, and never to a smaller one or a multiple of that, even where the two lattices match, so it usually meets the face at many different sites. The work of adhesion is the work to part them, or twice the metal's surface energy if that is less. The contact angle follows from it by the Young–Dupré equation.", "method": "r²SCAN+rVV10 with PAW at 450 eV, in the DFT code. The learned potential PET-MAD searched for the face's reconstruction and the film's placing, and DFT relaxed the lowest that it found, with the ceramic's lower half held and the film's outer layers rigid. There is no dipole correction. The metal's surface energy is for the film's own strain, by r²SCAN+rVV10, with its own PAW datasets and a smooth cutoff centred on 480 eV. The crystal was strained in the plane as the film is, and its planes' spacing was relaxed. A slab of eight such planes, with one cell in the plane and so no room to reconstruct, was relaxed, and counted from that crystal. With no strain that method gives 2.00 J/m², against 2.00 at 450 eV in the DFT code. Each material's crystal, the ceramic's surface energy and an insulator's band edges were calculated once beforehand, and aren't among this design's timed runs. The crystals and edges are from the DFT code, and a surface energy whose method isn't given above is from the DFT code.", "check_against_measurements": {"summary": "The work of adhesion was compared with published wetting, mostly read at second hand (Samsonov 1973, Passerone 2006 and 2007, and others). Nearly all is of liquid drops, whose works were divided by 0.78, the median ratio of the liquids' measured tensions to the calculated surface energies. On 18 pairs, changes were 1.21 J/m² off, against 1.36 for predicting none. All 18 were calculated to wet fully, though 13 were measured at over 90°, perhaps on oxidised faces. Each value is then twice the metal's surface energy, whatever the substrate. With one disputed pair, Cu on TiB₂, the method is no better than predicting no change. The height is unchecked. Those pairs are all on TiB₂, ZrB₂ and HfB₂, so the other borides are unchecked, as are films of Sb, Bi and compounds.", "properties": {"work of adhesion": {"bar": "missed, with an error in a change of 1.21 J/m² where at most 0.45 was allowed, and 55% of signs right where 80% were needed", "least_change_taken_as_resolved": "1.3 J/m²"}}}, "warnings": ["The film is perfectly ordered, and none of its elements is let gather at a face. Its contact angle is only formal."], "caution": "Some of these results are doubtful; see the notes after them.", "work_of_adhesion_J_per_m2": 3.71, "work_to_part_J_per_m2": 3.86, "work_to_part_before_sides_relax_J_per_m2": 4.65, "work_to_part_by_PET_MAD_J_per_m2": 3.16, "given_back_as_sides_relax_J_per_m2": {"film": 0.55, "ceramic": 0.24}, "contact_angle_degrees": 0, "metal_surface_energy_J_per_m2": 1.85, "ceramic_surface_energy_mean_of_both_faces_J_per_m2": 3.74, "first_layer_above_highest_ceramic_atom_angstrom": 1.89, "first_layer_to_nearest_ceramic_atom": {"Al–Re": {"least_angstrom": 2.45, "mean_angstrom": 2.72, "film_atoms": 8, "film_atoms_near_the_least": 5, "near_means_within_angstrom": 0.35}, "Al–B": {"least_angstrom": 2.23, "mean_angstrom": 2.47, "film_atoms": 8, "film_atoms_near_the_least": 6, "near_means_within_angstrom": 0.35}, "Ni–Re": {"least_angstrom": 2.52, "mean_angstrom": 2.71, "film_atoms": 8, "film_atoms_near_the_least": 6, "near_means_within_angstrom": 0.35}, "Ni–B": {"least_angstrom": 2.0, "mean_angstrom": 2.36, "film_atoms": 8, "film_atoms_near_the_least": 5, "near_means_within_angstrom": 0.35}}, "in_the_top_angstrom_of_a_cell_of_the_bare_face": "2 Re and 4 B", "area_angstrom2": 86.4, "film_principal_strains": [-0.0084, -0.0564], "angle_as_laid_between_film_shortest_in_plane_bond_and_face_shortest_repeat_degrees": 35.1, "k_mesh": [4, 3, 1], "crystals": ["ReB₂ is indexed in P63/mmc, with a = 2.897 Å, c = 7.457 Å, as DFT relaxed it. It started from the Crystallography Open Database's entry 2310090, which PET-MAD relaxed first.", "NiAl is indexed in Pm-3m, with a = 2.857 Å, as DFT relaxed it. It started from the Crystallography Open Database's entry 9008802, which PET-MAD relaxed first."], "structure_relaxed_by_PET_MAD": {"cell_angstrom": [[2.897, 7.457, 0.0], [-8.692, 7.457, 0.0], [0.0, 0.0, 27.428]], "elements": ["Re", "Re", "Re", "Re", "B", "B", "B", "B", "B", "B", "B", "B", "Re", "Re", "Re", "Re", "B", "B", "B", "B", "B", "B", "B", "B", "Re", "Re", "Re", "Re", "B", "B", "B", "B", "B", "B", "B", "B", "Re", "Re", "Re", "Re", "B", "B", "B", "B", "B", "B", "B", "B", "Re", "Re", "Re", "Re", "B", "B", "B", "B", "B", "B", "B", "B", "Re", "Re", "Re", "Re", "B", "B", "B", "B", "B", "B", "B", "B", "Re", "Re", "Re", "Re", "B", "B", "B", "B", "B", "B", "B", "B", "Re", "Re", "Re", "Re", "B", "B", "B", "B", "B", "B", "B", "B", "Al", "Al", "Al", "Al", "Al", "Al", "Al", "Al", "Ni", "Ni", "Ni", "Ni", "Ni", "Ni", "Ni", "Ni", "Al", "Al", "Al", "Al", "Al", "Al", "Al", "Al", "Ni", "Ni", "Ni", "Ni", "Ni", "Ni", "Ni", "Ni", "Al", "Al", "Al", "Al", "Al", "Al", "Al", "Al", "Ni", "Ni", "Ni", "Ni", "Ni", "Ni", "Ni", "Ni", "Al", "Al", "Al", "Al", "Al", "Al", "Al", "Al", "Ni", "Ni", "Ni", "Ni", "Ni", "Ni", "Ni", "Ni"], "positions_angstrom": [[-5.793, 9.321, 5.502], [-2.896, 9.321, 5.502], [0.001, 1.864, 5.502], [0.001, 9.321, 5.502], [-5.793, 11.529, 5.5], [-2.896, 11.529, 5.5], [0.002, 4.072, 5.5], [-2.896, 4.072, 5.5], [-5.793, 14.57, 5.502], [-5.793, 7.113, 5.502], [0.001, 7.113, 5.502], [-2.896, 7.113, 5.502], [-4.345, 13.049, 6.213], [-4.345, 5.592, 6.213], [1.45, 5.592, 6.213], [-1.448, 5.592, 6.213], [-4.345, 10.831, 6.113], [-1.447, 10.831, 6.113], [-7.242, 10.831, 6.113], [-1.447, 3.374, 6.113], [-4.345, 7.811, 6.113], [-1.447, 7.811, 6.113], [-7.242, 7.811, 6.113], [1.45, 7.811, 6.113], [-4.346, 9.321, 7.865], [-1.448, 9.321, 7.865], [-7.243, 9.321, 7.865], [-1.448, 1.864, 7.865], [-4.346, 11.536, 7.872], [-4.346, 4.079, 7.872], [1.449, 4.079, 7.872], [-1.448, 4.079, 7.872], [-7.243, 7.106, 7.872], [-4.346, 7.106, 7.872], [1.449, 7.106, 7.872], [-1.448, 7.106, 7.872], [-5.794, 13.05, 8.704], [-5.794, 5.593, 8.704], [-0.0, 5.593, 8.704], [-2.897, 5.593, 8.704], [-5.794, 10.827, 8.704], [-2.897, 10.827, 8.704], [-0.0, 3.37, 8.704], [-2.897, 3.37, 8.704], [-5.794, 7.816, 8.704], [-2.897, 7.815, 8.704], [-0.0, 0.358, 8.704], [0.0, 7.815, 8.704], [-5.793, 9.321, 10.383], [-2.89, 9.318, 10.411], [-0.005, 1.863, 10.393], [-0.003, 9.319, 10.419], [-5.793, 11.54, 10.372], [-2.888, 11.537, 10.386], [-0.008, 4.084, 10.379], [-2.902, 4.084, 10.396], [-5.798, 14.561, 10.376], [-5.789, 7.103, 10.377], [-0.008, 7.104, 10.388], [-2.894, 7.099, 10.393], [-4.34, 13.05, 11.196], [-4.348, 5.587, 11.232], [1.448, 5.59, 11.197], [-1.45, 5.592, 11.237], [-4.34, 10.828, 11.205], [-1.448, 10.82, 11.265], [-7.247, 10.832, 11.198], [-1.454, 3.371, 11.233], [-4.344, 7.815, 11.219], [-1.449, 7.814, 11.257], [-7.244, 7.819, 11.199], [1.442, 7.808, 11.215], [-4.355, 9.327, 12.883], [-1.45, 9.312, 13.011], [-7.237, 9.329, 12.9], [-1.451, 1.852, 12.901], [-4.32, 11.547, 12.872], [-4.359, 4.084, 12.949], [1.46, 4.075, 12.854], [-1.449, 4.074, 12.905], [-7.229, 7.119, 12.864], [-4.347, 7.109, 12.901], [1.441, 7.091, 12.887], [-1.445, 7.083, 12.94], [-5.759, 13.053, 13.571], [-5.822, 5.64, 13.692], [0.042, 5.525, 13.649], [-2.912, 5.598, 13.653], [-5.786, 10.876, 13.643], [-2.931, 10.814, 13.74], [0.006, 3.344, 13.743], [-2.852, 3.405, 13.808], [-5.807, 7.856, 13.63], [-2.916, 7.806, 13.773], [0.016, 0.336, 13.645], [-0.001, 7.792, 13.777], [-1.45, 10.588, 15.626], [-0.014, 14.327, 15.889], [-2.544, 15.029, 15.794], [-4.048, 11.532, 15.645], [-5.085, 16.246, 15.589], [-3.723, 19.758, 15.805], [-7.614, 17.106, 15.62], [-6.21, 20.873, 16.024], [0.466, 11.899, 15.869], [-0.883, 8.274, 15.76], [-0.394, 16.668, 15.302], [-1.906, 12.851, 16.008], [-2.939, 17.232, 15.292], [-4.67, 13.808, 15.841], [-5.723, 18.578, 15.821], [-7.12, 14.817, 15.169], [-0.732, 12.404, 17.936], [0.688, 16.179, 17.778], [-1.84, 17.069, 17.658], [-3.318, 13.338, 17.866], [-4.357, 17.983, 17.792], [-5.861, 14.294, 17.809], [-6.917, 18.942, 17.889], [-8.324, 15.241, 17.805], [-0.196, 10.085, 17.761], [1.237, 13.866, 17.907], [-1.312, 14.739, 17.896], [-2.76, 11.012, 17.771], [-3.852, 15.67, 17.712], [-5.28, 11.944, 17.851], [-6.341, 16.641, 17.745], [-4.906, 20.303, 17.923], [-1.48, 10.55, 19.908], [-0.031, 14.279, 19.908], [-2.566, 15.211, 19.908], [-4.015, 11.482, 19.908], [-5.101, 16.143, 19.908], [-3.652, 19.871, 19.908], [-7.636, 17.075, 19.908], [-6.188, 20.804, 19.908], [0.512, 11.948, 19.908], [-0.936, 8.22, 19.908], [-0.574, 16.609, 19.908], [-2.023, 12.881, 19.908], [-3.109, 17.541, 19.908], [-4.558, 13.813, 19.908], [-5.644, 18.473, 19.908], [-7.093, 14.745, 19.908], [-0.755, 12.414, 21.928], [0.693, 16.143, 21.928], [-1.842, 17.075, 21.928], [-3.29, 13.347, 21.928], [-4.377, 18.007, 21.928], [-5.825, 14.279, 21.928], [-6.912, 18.939, 21.928], [-8.36, 15.211, 21.928], [-0.212, 10.084, 21.928], [1.237, 13.813, 21.928], [-1.298, 14.745, 21.928], [-2.747, 11.016, 21.928], [-3.834, 15.677, 21.928], [-5.282, 11.948, 21.928], [-6.369, 16.609, 21.928], [-4.92, 20.338, 21.928]]}, "structure_relaxed_by_DFT": {"cell_angstrom": [[2.897, 7.457, 0.0], [-8.692, 7.457, 0.0], [0.0, 0.0, 27.428]], "elements": ["Re", "Re", "Re", "Re", "B", "B", "B", "B", "B", "B", "B", "B", "Re", "Re", "Re", "Re", "B", "B", "B", "B", "B", "B", "B", "B", "Re", "Re", "Re", "Re", "B", "B", "B", "B", "B", "B", "B", "B", "Re", "Re", "Re", "Re", "B", "B", "B", "B", "B", "B", "B", "B", "Re", "Re", "Re", "Re", "B", "B", "B", "B", "B", "B", "B", "B", "Re", "Re", "Re", "Re", "B", "B", "B", "B", "B", "B", "B", "B", "Re", "Re", "Re", "Re", "B", "B", "B", "B", "B", "B", "B", "B", "Re", "Re", "Re", "Re", "B", "B", "B", "B", "B", "B", "B", "B", "Al", "Al", "Al", "Al", "Al", "Al", "Al", "Al", "Ni", "Ni", "Ni", "Ni", "Ni", "Ni", "Ni", "Ni", "Al", "Al", "Al", "Al", "Al", "Al", "Al", "Al", "Ni", "Ni", "Ni", "Ni", "Ni", "Ni", "Ni", "Ni", "Al", "Al", "Al", "Al", "Al", "Al", "Al", "Al", "Ni", "Ni", "Ni", "Ni", "Ni", "Ni", "Ni", "Ni", "Al", "Al", "Al", "Al", "Al", "Al", "Al", "Al", "Ni", "Ni", "Ni", "Ni", "Ni", "Ni", "Ni", "Ni"], "positions_angstrom": [[-5.793, 9.321, 5.502], [-2.896, 9.321, 5.502], [0.001, 1.864, 5.502], [0.001, 9.321, 5.502], [-5.793, 11.529, 5.5], [-2.896, 11.529, 5.5], [0.002, 4.072, 5.5], [-2.896, 4.072, 5.5], [-5.793, 14.57, 5.502], [-5.793, 7.113, 5.502], [0.001, 7.113, 5.502], [-2.896, 7.113, 5.502], [-4.345, 13.049, 6.213], [-4.345, 5.592, 6.213], [1.45, 5.592, 6.213], [-1.448, 5.592, 6.213], [-4.345, 10.831, 6.113], [-1.447, 10.831, 6.113], [-7.242, 10.831, 6.113], [-1.447, 3.374, 6.113], [-4.345, 7.811, 6.113], [-1.447, 7.811, 6.113], [-7.242, 7.811, 6.113], [1.45, 7.811, 6.113], [-4.346, 9.321, 7.865], [-1.448, 9.321, 7.865], [-7.243, 9.321, 7.865], [-1.448, 1.864, 7.865], [-4.346, 11.536, 7.872], [-4.346, 4.079, 7.872], [1.449, 4.079, 7.872], [-1.448, 4.079, 7.872], [-7.243, 7.106, 7.872], [-4.346, 7.106, 7.872], [1.449, 7.106, 7.872], [-1.448, 7.106, 7.872], [-5.794, 13.05, 8.704], [-5.794, 5.593, 8.704], [0.0, 5.593, 8.704], [-2.897, 5.593, 8.704], [-5.794, 10.827, 8.704], [-2.897, 10.827, 8.704], [0.0, 3.37, 8.704], [-2.897, 3.37, 8.704], [-5.794, 7.816, 8.704], [-2.897, 7.815, 8.704], [0.0, 0.358, 8.704], [0.0, 7.815, 8.704], [-5.793, 9.32, 10.398], [-2.884, 9.316, 10.428], [-0.004, 1.863, 10.417], [-0.002, 9.321, 10.439], [-5.791, 11.541, 10.372], [-2.884, 11.537, 10.383], [-0.006, 4.083, 10.381], [-2.899, 4.085, 10.396], [-5.799, 14.553, 10.374], [-5.784, 7.096, 10.372], [-0.006, 7.098, 10.39], [-2.884, 7.094, 10.391], [-4.336, 13.043, 11.198], [-4.342, 5.586, 11.231], [1.448, 5.585, 11.206], [-1.443, 5.591, 11.246], [-4.337, 10.822, 11.201], [-1.443, 10.827, 11.265], [-7.245, 10.828, 11.201], [-1.449, 3.372, 11.24], [-4.339, 7.811, 11.211], [-1.442, 7.81, 11.26], [-7.242, 7.808, 11.187], [1.447, 7.803, 11.219], [-4.351, 9.324, 12.867], [-1.449, 9.315, 12.986], [-7.225, 9.326, 12.883], [-1.443, 1.85, 12.906], [-4.318, 11.541, 12.877], [-4.352, 4.09, 12.946], [1.452, 4.076, 12.87], [-1.439, 4.071, 12.92], [-7.236, 7.103, 12.848], [-4.318, 7.1, 12.888], [1.443, 7.089, 12.9], [-1.443, 7.084, 12.939], [-5.758, 13.04, 13.584], [-5.807, 5.649, 13.661], [0.044, 5.53, 13.657], [-2.903, 5.6, 13.656], [-5.785, 10.858, 13.623], [-2.929, 10.808, 13.731], [0.016, 3.339, 13.757], [-2.853, 3.406, 13.789], [-5.797, 7.813, 13.549], [-2.91, 7.81, 13.762], [0.04, 0.336, 13.63], [-0.002, 7.802, 13.762], [-1.474, 10.647, 15.618], [-0.039, 14.368, 15.871], [-2.551, 15.118, 15.742], [-4.064, 11.599, 15.626], [-5.129, 16.294, 15.584], [-3.753, 19.869, 15.842], [-7.63, 17.142, 15.64], [-6.249, 20.922, 16.011], [0.458, 11.934, 15.86], [-0.907, 8.329, 15.67], [-0.436, 16.717, 15.29], [-1.937, 12.905, 15.992], [-3.024, 17.38, 15.386], [-4.675, 13.899, 15.826], [-5.719, 18.623, 15.807], [-7.134, 14.854, 15.149], [-0.752, 12.442, 17.909], [0.677, 16.212, 17.744], [-1.84, 17.114, 17.632], [-3.329, 13.382, 17.84], [-4.349, 18.021, 17.75], [-5.875, 14.341, 17.788], [-6.935, 18.979, 17.868], [-8.342, 15.282, 17.76], [-0.221, 10.123, 17.749], [1.215, 13.898, 17.917], [-1.329, 14.784, 17.892], [-2.766, 11.046, 17.737], [-3.857, 15.712, 17.7], [-5.282, 11.996, 17.839], [-6.349, 16.693, 17.741], [-4.937, 20.33, 17.924], [-1.494, 10.584, 19.889], [-0.046, 14.313, 19.889], [-2.581, 15.245, 19.889], [-4.029, 11.517, 19.889], [-5.116, 16.177, 19.889], [-3.667, 19.906, 19.889], [-7.651, 17.109, 19.889], [-6.202, 20.838, 19.889], [0.497, 11.983, 19.889], [-0.951, 8.254, 19.889], [-0.589, 16.643, 19.889], [-2.038, 12.915, 19.889], [-3.124, 17.576, 19.889], [-4.573, 13.847, 19.889], [-5.659, 18.508, 19.889], [-7.108, 14.779, 19.889], [-0.77, 12.449, 21.91], [0.678, 16.177, 21.91], [-1.857, 17.109, 21.91], [-3.305, 13.381, 21.91], [-4.392, 18.042, 21.91], [-5.84, 14.313, 21.91], [-6.927, 18.974, 21.91], [-8.375, 15.245, 21.91], [-0.227, 10.118, 21.91], [1.222, 13.847, 21.91], [-1.313, 14.779, 21.91], [-2.762, 11.051, 21.91], [-3.848, 15.711, 21.91], [-5.297, 11.983, 21.91], [-6.384, 16.643, 21.91], [-4.935, 20.372, 21.91]]}, "work_of_adhesion_is_capped": "The calculated work to part is larger than the metal's own work of cohesion, so the work of adhesion is the latter. The work to part is the interface's, and a margin of under about 0.1 J/m² doesn't settle which would break first.", "notes_on_the_results": {"warnings": ["To fit the cell, the film's area is reduced by over 5%. The metal's surface energy is that strained film's. The comparison with measurements used unstrained ones, so it doesn't test this one.", "The work to part, the contact angle and any cap on the work of adhesion are the strained film's too. A thick film or a drop would shed the strain, and its values would need a less strained cell."]}, "run_times": ["search of a film's placings with PET-MAD (160 atoms): 126 s on 16 vCPUs (Intel Xeon).", "r²SCAN+rVV10 relaxation of a slab, 5 runs (64 to 160 atoms): 167 to 630 s each on 16 vCPUs (AMD EPYC).", "r²SCAN+rVV10 relaxation of a metal's crystal and slab, 2 runs (16 atoms): 19 to 82 s each on 16 vCPUs (AMD EPYC, Intel Xeon)."]}